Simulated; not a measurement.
{"formula": "CaMgPdGa2", "space_group": "Imm2", "property": "Bader charges", "method": {"name": "r²SCAN, with Bader's analysis of the density", "program": "our DFT code", "known_error": "In our tests on over 100 crystals, our DFT code's and VASP's mean charges of an element differed by 0.01 e in the median, and by about 0.3 e at most, in perchlorates, where our DFT code's match a calculation with all the electrons."}, "notes": ["Sites are numbered by element in the order of the structure's list, and are given only where an element's atoms differ by 0.05 e or more.", "A Bader charge is not an oxidation state: in a salt it's usually smaller, and in an alloy it also counts how the atoms share the space.", "Our own script averages the atoms' charges, and gives any maximum of the density on a bond between two like atoms of a non-metal or metalloid to those atoms.", "Electrons between the atoms, as in an electride, count as an atom's unless the density has a maximum there."], "values": {"mean_charges_e": {"Ca": 1.41, "Mg": 1.5, "Pd": -1.52, "Ga": -0.7}, "charges_of_unlike_sites_e": {"Ga1": -0.99, "Ga2": -0.4}, "mean_basin_volumes_Å3": {"Ca": 14.7, "Mg": 6.8, "Pd": 29.4, "Ga": 25.0}}, "structure": {"cell": {"a": 4.173, "b": 4.278, "c": 11.316}, "sites": [["Ca", "2a", 0, 0, 0], ["Mg", "2b", 0, 0.5, 0.2472], ["Pd", "2a", 0, 0, 0.6113], ["Ga", "2a", 0, 0, 0.3934], ["Ga", "2b", 0, 0.5, 0.7453]], "relaxed_in": "r²SCAN", "starting_structure": "a calculated one from the Alexandria database"}, "ground_state": {"method": "r²SCAN", "program": "our DFT code", "energy_above_hull_meV_per_atom": 81, "magnetic_order": "none"}, "run_times": {"this_property": ["Our DFT code, r²SCAN single point with Bader charges (5 atoms, 864 k-points): 31 s on 4 vCPUs (AMD EPYC)."]}}